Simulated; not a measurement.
{"formula": "Nb3VSe6", "space_group": "P6_322", "property": "surface energy and work function", "of": {"face": "(1 0 -1 1)", "terminations": ["Se, with Se at 0.42 Å, Nb at 0.62 Å, Se at 0.81 Å, Se at 1.24 Å, Nb at 1.43 Å, Se at 1.59 Å, Se at 2.06 Å, Nb at 2.24 Å, Se at 2.41 Å and V at 2.64 Å beneath it as cut", "Nb, with Se at 0.17 Å, Se at 0.63 Å, Nb at 0.81 Å, Se at 0.98 Å and V at 1.21 Å beneath it as cut"]}, "method": {"name": "r²SCAN on a slab", "program": "dft", "known_error": "In our r²SCAN tests on four faces of Fe and Ni, work functions were 0.25 to 1.0 eV too low, and Fe's mean surface energy matched measurement; other magnets' are untested."}, "notes": ["The slab was started in the crystal's magnetic order, and no other was tried at the face.", "The surface stress is rough: in our test on one face of a metal, it went from 0.8 to 1.9 N/m with the mesh and the thickness.", "The moments are sizes, for each element's outermost atoms, however deep those lie. Each is within a sphere whose radius is about 0.4 of its atom's shortest bond, so a change in that bond at the face changes the value by that alone.", "The cut breaks 10.7 Nb–Se (2.60 to 2.62 Å), 9.6 Nb–Nb (3.50 Å) and 2.4 V–Se (2.55 Å) bonds per nm², for the two new faces together.", "The slab's two sides differ, so its energy and stress are their means, and any pair of numbers is in the order of the terminations.", "The slab is bare and stoichiometric. A learned potential (PET-OMat) chose its cut and starting positions, from which r²SCAN relaxed it, with its middle held. A reconstruction may have been missed, and no other thickness was tried.", "The remaining notes are on the crystal's structure and ground state.", "Without a U, r²SCAN can turn an insulating sulfide or selenide with moments into a metal, as r²SCAN did GaV₄S₈ in our tests, though most such metals had no gap in HSE06 either.", "r²SCAN can give a metal moments that are too large, or that the real one lacks, and can choose the wrong order."], "caution": "The crystal's structure or ground state is in some doubt; see the notes after the results.", "values": {"mean_surface_energy_J_per_m2": 1.29, "work_function_eV": [5.0, 4.17], "mean_tensile_surface_stress_averaged_over_directions_N_per_m": 0.4, "outer_atoms_move_out_from_slab_middle_A": [{"Se": 0.14}, {"Nb": -0.54}], "moment_within_spheres_of_topmost_atoms_μB": [{"V": 2.03}, {"V": 2.28}], "their_moment_within_spheres_in_the_crystal_μB": [{"V": 1.97}, {"V": 1.97}]}, "structure": {"cell": {"a": 6.056, "c": 12.797}, "sites": [["Nb", "2a", 0, 0, 0], ["Nb", "4f", "1/3", "2/3", 0.5001], ["V", "2c", "1/3", "2/3", 0.25], ["Se", "12i", 0.002, 0.3327, 0.8706]], "relaxed_in": "r²SCAN", "starting_structure": "a calculated one from the Materials Project", "slab": {"atoms": 60, "thickness_A": 14.6, "surface_cell": {"a": 6.06, "b": 14.16, "gamma": 77.6}}}, "ground_state": {"method": "r²SCAN", "program": "dft", "energy_above_hull_meV_per_atom": 0, "magnetic_order": "ferromagnetic", "kind_of_order_is_decided_in_this_method": false}, "notes_on_the_results": {"notes": ["Another cut of this face gives 1.26 J/m², as the mean of its two sides.", "The remaining notes are on the crystal's structure and ground state.", "The magnetic order is undecided, since the lowest states are too close to rank with confidence."]}, "run_times": {"this_property": ["The learned potential PET-OMat, first guess at the structure, which DFT may not use (20 atoms): 15 s on 4 vCPUs (AMD EPYC).", "The learned potential PET-OMat, screening and relaxations of candidate slabs, 3 runs (at most 96 atoms): from 33 s (1 face) to 2.0 min (9 faces) on 16 vCPUs, summing to 3.5 min.", "r²SCAN relaxation in a fixed cell, 7 runs (spin-polarised, cell with vacuum): from 74 s (20 atoms, 36 k-points, 4 steps) to 14 min (60 atoms, 18 k-points, 8 steps) on 16 vCPUs (Intel Xeon), summing to 47 min.", "r²SCAN single point, 11 runs (spin-polarised): from 53 s (20 atoms, 81 k-points, cell with vacuum) to 9.8 min (60 atoms, 36 k-points, cell with vacuum) on 16 vCPUs (Intel Xeon), summing to 55 min.", "Together these used 28 vCPU-hours.", "These runs were for 7 cuts of its faces together."]}}